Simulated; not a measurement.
{"formula": "CrFeAs", "space_group": "P-62m", "property": "Bader charges", "method": {"name": "r²SCAN, with Bader's analysis of the density", "program": "our DFT code", "known_error": "In our tests on over 100 crystals, our DFT code's and VASP's mean charges of an element differed by 0.01 e in the median, and by about 0.3 e at most, in perchlorates, where our DFT code's match a calculation with all the electrons."}, "notes": ["Sites are numbered by element in the order of the structure's list, and are given only where an element's atoms differ by 0.05 e or more.", "A Bader charge is not an oxidation state: in a salt it's usually smaller, and in an alloy it also counts how the atoms share the space.", "Our own script averages the atoms' charges, and gives any maximum of the density on a bond between two like atoms of a non-metal or metalloid to those atoms.", "Electrons between the atoms, as in an electride, count as an atom's unless the density has a maximum there.", "The remaining notes are on the crystal's structure and ground state.", "r²SCAN puts the magnetic metals Cr, Fe and Co too low in energy beside many of their compounds, so one that has been made can seem unstable, most of all where that element is among its competing phases.", "r²SCAN can give a metal moments that are too large, or that the real one lacks, and can choose the wrong order.", "r²SCAN's large moments on Cr made several metals' volumes over 5% too large in our tests."], "caution": "The crystal's structure or ground state is in some doubt; see the notes after the results.", "structure": {"cell": {"a": 6.218, "c": 3.903}, "sites": [["Cr", "3f", 0.4155, 0, 0], ["Fe", "3g", 0.7601, 0, 0.5], ["As", "1a", 0, 0, 0], ["As", "2d", "1/3", "2/3", 0.5]], "relaxed_in": "r²SCAN", "starting_structure": "a calculated one from the Materials Project"}, "values": {"mean_charges_e": {"Cr": 0.88, "Fe": 0.28, "As": -1.16}, "charges_of_unlike_sites_e": {"As1": -1.11, "As2": -1.19}, "mean_basin_volumes_Å3": {"Cr": 11.9, "Fe": 12.1, "As": 19.6}}, "ground_state": {"method": "r²SCAN", "program": "our DFT code", "energy_above_hull_meV_per_atom": 127, "magnetic_order": "ferrimagnetic"}, "notes_on_the_results": {"notes": ["The remaining notes are on the crystal's structure and ground state.", "Another structure of this formula, one built by analogy with a form of CrFeP, in space group Pnma, lies 15 meV per atom below the crystal."]}, "run_times": {"this_property": ["Our DFT code, r²SCAN single point with Bader charges (9 atoms, 832 k-points, spin-polarised): 3.5 min on 4 vCPUs (Intel Xeon)."]}}